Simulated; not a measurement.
{"formula": "RbNaTa2O6", "space_group": "P4/mmm", "property": "effective masses", "method": {"name": "r²SCAN without spin–orbit coupling or phonons, as the bare bands' conductivity masses, averaged over each edge's carriers at 300 K", "program": "The DFT code and BoltzTraP2 26.3.1", "known_error": "In our tests against HSE06 with spin–orbit coupling, r²SCAN's mean masses were 8% off for the electrons of 12 semiconductors and 13% off for the holes of nine, which were mostly too light."}, "notes": ["A carrier's mass is the harmonic mean over directions.", "The distance to the next band is the least at one k-point, among the states within 0.1 eV of the edge.", "Spin–orbit coupling on its heavy atoms can change the masses markedly.", "The remaining notes are on the crystal's structure and ground state.", "The gap in r²SCAN is typically 20 to 30% too narrow, by our tests.", "With spin–orbit coupling a gap in r²SCAN is usually too narrow, so it needn't be nearer the real one than the gap without."], "values": {"electron_mass_mₑ": 0.46, "electron_masses_by_direction_mₑ": {"in the ab plane": 0.46, "along c": 0.48}, "electron_density_of_states_mass_mₑ": 1.9, "effective_density_of_conduction_states_at_300_K_per_cm3": 6.3e+19, "conduction_bottom_at": "Γ", "distance_to_the_next_conduction_band_eV": 0.0, "hole_mass_mₑ": 2.1, "hole_masses_by_direction_mₑ": {"in the ab plane": 2.0, "along c": 2.2}, "hole_density_of_states_mass_mₑ": 8.5, "effective_density_of_valence_states_at_300_K_per_cm3": 6.2e+20, "valence_top_at": "M", "distance_to_the_next_valence_band_eV": 0.0}, "structure": {"cell": {"a": 3.989, "c": 7.969}, "sites": [["Rb", "1a", 0, 0, 0], ["Na", "1b", 0, 0, 0.5], ["Ta", "2h", 0.5, 0.5, 0.2545], ["O", "1c", 0.5, 0.5, 0], ["O", "1d", 0.5, 0.5, 0.5], ["O", "4i", 0, 0.5, 0.2597]], "relaxed_in": "r²SCAN", "starting_structure": "a calculated one, made by putting other elements into a structure from the Materials Project or the Crystallography Open Database and relaxing it with the learned potential PET-OMat"}, "ground_state": {"method": "r²SCAN", "program": "dft", "energy_above_hull_meV_per_atom": 24, "magnetic_order": "none"}, "notes_on_the_results": {"notes": ["Three bands meet at the conduction bottom, to within 5 meV.", "Three bands meet at the valence top, to within 5 meV."]}, "run_times": {"this_property": ["r²SCAN single point with band energies (10 atoms, 64 k-points, bands at 56 k-points): 10 s on 4 vCPUs (Intel Xeon).", "r²SCAN single point with band energies, 5 runs (10 atoms, 64 k-points): from 4 s (bands at 320 k-points) to 8 s (bands at 253 k-points) on 16 vCPUs, summing to 30 s.", "BoltzTraP2, band interpolation and Boltzmann transport (10 atoms, 8 bands, 797 irreducible k-points): 28 s on 4 vCPUs (AMD EPYC).", "Together these used 11 vCPU-minutes."]}}